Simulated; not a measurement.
{"formula": "SbTeSe", "space_group": "C2/m", "property": "dielectric response", "method": {"name": "r²SCAN perturbation theory for the field, and r²SCAN+rVV10 finite displacements for the vibrations, at 0 K", "program": "dft", "known_error": "In our tests against measurements, in r²SCAN, electronic permittivities were typically 5% off (81 crystals)."}, "notes": ["HSE06, or a U, can also open a gap in a crystal that is really a metal, and an insulator's response then doesn't apply to it.", "The remaining notes are on the crystal's structure and ground state.", "The ground state's two gaps alone don't show whether spin–orbit coupling has inverted the bands."], "caution": "The crystal's structure or ground state is in some doubt; see the notes after the results.", "structure": {"cell": {"a": 14.282, "b": 4.186, "c": 6.737, "beta": 114.72}, "sites": [["Sb", "4i", 0.2295, 0, 0.2387], ["Te", "4i", 0.4181, 0, 0.0624], ["Se", "4i", 0.1349, 0, 0.4889]], "relaxed_in": "r²SCAN+rVV10", "starting_structure": "a calculated one from the Alexandria database"}, "values": {"static_permittivity": null, "electronic_permittivity": null, "ionic_permittivity": null, "refractive_index": null, "principal_refractive_indices": null, "birefringence": null, "reflectance_below_the_gap": null, "electronic_polarisability_Å3_per_formula_unit": null, "static_permittivity_tensor": null, "electronic_permittivity_tensor": null, "born_charges_e": null, "infrared_active_frequencies_cm-1": null, "permittivity_that_each_adds": null, "other_optical_frequencies_cm-1": null, "highest_polar_longitudinal_frequency_cm-1": null}, "ground_state": {"method": "r²SCAN+rVV10", "program": "dft", "energy_above_hull_meV_per_atom": 48, "magnetic_order": "none"}, "notes_on_the_results": {"notes": ["No permittivity is given. In r²SCAN+rVV10 the crystal has no gap, so it screens a steady field completely.", "The crystal has no gap in r²SCAN+rVV10, and a separate run found one of 0.30 eV in HSE06. Band gap in HSE06, with spin–orbit coupling: 0.20 eV, against 0.30 eV without it. With it the least direct gap is 0.56 eV.", "The remaining notes are on the crystal's structure and ground state.", "The ground state's bands, in r²SCAN+rVV10, touch or overlap only slightly, and that functional can close a real gap."]}}